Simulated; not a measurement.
{"formula": "Y3In3HfSe8", "space_group": "R-3m", "property": "effective masses", "method": {"name": "r²SCAN+rVV10 without spin–orbit coupling or phonons, as the bare bands' conductivity masses, averaged over each edge's carriers at 300 K", "program": "The DFT code and BoltzTraP2 26.3.1"}, "notes": ["A carrier's mass is the harmonic mean over directions.", "The distance to the next band is the least at one k-point, among the states within 0.1 eV of the edge.", "Spin–orbit coupling on its heavy atoms can change the masses markedly.", "Coordinates of k are in the reciprocal axes of the conventional cell."], "caution": "Some of these results are doubtful; see the notes after them.", "values": {"electron_mass_mₑ": 0.59, "electron_masses_by_direction_mₑ": {"in the ab plane": 0.4, "along c": 8.8}, "electron_density_of_states_mass_mₑ": 0.97, "effective_density_of_conduction_states_at_300_K_per_cm3": 2.4e+19, "conduction_bottom_at": "zone-boundary point k = (0, 0, 1.5)", "distance_to_the_next_conduction_band_eV": 0.31, "hole_mass_mₑ": 0.25, "hole_masses_by_direction_mₑ": {"in the ab plane": 0.44, "along c": 0.13}, "hole_density_of_states_mass_mₑ": 0.28, "effective_density_of_valence_states_at_300_K_per_cm3": 3.8e+18, "valence_top_at": "zone-boundary point k = (0, 0, 1.5)", "distance_to_the_next_valence_band_eV": 0.78}, "structure": {"cell": {"a": 8.061, "c": 23.005}, "sites": [["Y", "9d", 0.5, 0, 0.5], ["In", "9e", 0.5, 0, 0], ["Hf", "3b", 0, 0, 0.5], ["Se", "6c", 0, 0, 0.2371], ["Se", "18h", 0.1578, 0.8422, 0.5682]], "relaxed_in": "r²SCAN+rVV10", "starting_structure": "a calculated one from the Alexandria database"}, "ground_state": {"method": "r²SCAN+rVV10", "program": "dft", "energy_above_hull_meV_per_atom": 38, "magnetic_order": "none"}, "notes_on_the_results": {"notes": ["The gap of these bands, 0.32 eV, is well under HSE06's with spin–orbit coupling, 0.60, so a light band's mass is probably too light.", "The remaining notes are on the crystal's structure and ground state.", "In r²SCAN+rVV10, a gap as narrow as this crystal's is often half the real one, or less."], "on_the_method": {"known_error": "These bands' gap is far from HSE06's, which our tests don't cover, and a light band's mass can then be off by a factor of two or more."}}, "run_times": {"this_property": ["r²SCAN+rVV10 single point with band energies, 6 runs (15 atoms, 4×4×4 k-mesh): from 12 s (bands at 19 k-points) to 34 s (bands at 320 k-points) on 16 vCPUs (AMD EPYC), summing to 2.3 min.", "BoltzTraP2, band interpolation and Boltzmann transport (15 atoms, 4 bands, 283 irreducible k-points): 8 s on 4 vCPUs (AMD EPYC).", "Together these used 37 vCPU-minutes."]}}